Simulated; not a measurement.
{"formula": "Sb2Te2Se", "space_group": "R-3m", "property": "sound speeds, the Debye temperature, and rough estimates of the thermal conductivity", "method": {"name": "Christoffel's equation for sound, starting from the crystal as relaxed in rVV10", "program": "VASP 6.6.1", "run_in": "rVV10", "by_quantity": ["Debye temperature, longitudinal speed of sound, transverse speed of sound: rVV10, from the elastic constants"], "in_general": "The elastic constants, from strained cells in the ground state's own method, give the speeds and the Debye temperature. Cahill's model gives the conductivity of a glass, and Slack's formula a rough one for the crystal, with no scattering calculated and the anharmonicity guessed from Poisson's ratio. In our test on 51 measured crystals, with r²SCAN's elastic constants, Slack's was typically off by a factor of 2.6, either way. The ground state's own program gives the stresses. Our own scripts fit the elastic constants to them, and apply the published formulas."}, "values": {"longitudinal_sound_speed_of_a_polycrystal_in_km/s": 3.16, "shear_sound_speed_of_a_polycrystal_in_km/s": 1.81, "Debye_mean_of_the_sound_speeds_in_km/s": 1.95, "highest_sound_speed_in_any_direction_in_km/s": 3.73, "lowest_sound_speed_in_any_direction_in_km/s": 1.47, "acoustic_impedance_of_a_polycrystal_in_MRayl": 18.6, "Debye_temperature_from_the_elastic_constants_in_K": 182, "least_lattice_thermal_conductivity_at_300_K_by_Cahill's_model_in_W/(m_K)": 0.36, "lattice_thermal_conductivity_at_300_K_by_Slack's_formula_in_W/(m_K)": 3.4}, "structure": {"cell": {"a": 4.302, "c": 30.469}, "sites": [["Sb", "6c", 0, 0, 0.3932], ["Te", "6c", 0, 0, 0.2157], ["Se", "3a", 0, 0, 0]], "relaxed_in": "rVV10", "starting_structure": "a measured one from the Crystallography Open Database"}, "notes_on_the_results": {"notes": ["Sound, from the elastic constants by VASP's rVV10: in a polycrystal 3.16 km/s lengthwise and 1.81 in shear, from a bulk modulus of 33.3 GPa, a shear modulus of 19.2 GPa and a density of 5.89 g/cm³. Its acoustic impedance is 18.6 MRayl.", "The three waves' speeds in km/s are 3.55, 2.39 and 1.47 along a; 2.57, 1.79 and 1.79 along c. Over all directions they range from 1.47 to 3.73.", "Debye temperature: 182 K, from a mean speed of 1.95 km/s, which is over the single crystal's directions and weights the slowest waves most.", "Cahill's model gives 0.36 W/(m K) at 300 K for the conductivity that its lattice would have as a glass, which is roughly the least that it could have.", "Slack's formula gives 3.4 W/(m K) at 300 K, for 5 atoms in the primitive cell and a Grüneisen parameter of 1.54, which is only guessed from Poisson's ratio, 0.26. No scattering of phonons was calculated."]}, "run_times": {"this_calculation": ["The learned potential PET-OMat, finite-difference Hessian to precondition DFT's relaxation, 5 runs (5 atoms): 9 to 10 s each on 4 vCPUs (AMD EPYC), summing to 47 s.", "VASP, rVV10 relaxation in a fixed cell for the elastic constants, 5 runs (5 atoms, 16×16×16 k-mesh): from 8.4 min (3 steps) to 59 min (4 steps) on 16 vCPUs, summing to 3.2 h.", "VASP, rVV10 single point for the elastic constants (5 atoms, 16×16×16 k-mesh): 4.3 min on 16 vCPUs (AMD EPYC).", "Together these used 53 vCPU-hours."]}}